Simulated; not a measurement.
{"formula": "NaIO2F2", "space_group": "Cmcm", "property": "band gap under pressure", "method": {"name": "r²SCAN, from cells of slightly less and more volume with the shape and atoms relaxed, at 0 K", "program": "dft", "known_error": "In our tests of r²SCAN on nine mostly stiff crystals without moments, the gap's dE/d ln V was on average 1.0 eV from the measured one and its dE/dP 7 meV per GPa, though a soft crystal's error per GPa can be many times that."}, "notes": ["The slopes leave out spin–orbit coupling, which can change them.", "The remaining notes are on the crystal's structure and ground state.", "The gap of a halide in r²SCAN is typically 25 to 35% too narrow, by our tests."], "caution": "Some of these results are doubtful; see the notes after them.", "values": {"gap_slope_with_pressure_meV_per_GPa": -52.7, "gap_slope_with_log_volume_eV": 1.64, "least_direct_gap_slope_with_log_volume_eV": 0.98, "hydrostatic_bulk_modulus_GPa": 31.1}, "structure": {"cell": {"a": 6.965, "b": 7.29, "c": 7.343}, "sites": [["Na", "4a", 0, 0, 0], ["I", "4c", 0, 0.464, 0.25], ["O", "8f", 0, 0.3112, 0.0606], ["F", "8g", 0.2073, 0.9642, 0.25]], "relaxed_in": "r²SCAN", "starting_structure": "a measured one from the Crystallography Open Database"}, "ground_state": {"method": "r²SCAN", "program": "dft", "energy_above_hull_meV_per_atom": 0, "band_gap_eV": 4.98, "band_gap_with_spin_orbit_eV": 4.9, "magnetic_order": "none"}, "notes_on_the_results": {"notes": ["With 2% less and more volume (steps of 0.02 in ln V), and the shape and atoms relaxed, the pressure changes by +0.66 and −0.59 GPa, which is a bulk modulus of 31.1 GPa. Each 1% of volume changes a by 0.30%, b by 0.45% and c by 0.26%.", "The r²SCAN gap changes by −34 meV when squeezed and by +32 meV when stretched, so dE/d ln V is 1.64 eV and dE/dP is −52.7 meV per GPa.", "The least direct gap changes by −20 meV when squeezed and by +19 meV when stretched, so its dE/d ln V is 0.98 eV and its dE/dP is −31.5 meV per GPa.", "A slope of under 1 eV in the volume is within the method's error, so even its sign is unsure."]}, "run_times": {"this_property": ["r²SCAN relaxation in a fixed cell, 6 runs (12 atoms, 216 k-points): from 7 s (1 step) to 16 s (6 steps) on 16 vCPUs (AMD EPYC), summing to 65 s.", "r²SCAN single point with band energies, 3 runs (12 atoms): from 13 s (63 k-points, bands at 44 k-points) to 15 s (75 k-points, bands at 47 k-points) on 4 vCPUs (AMD EPYC), summing to 43 s.", "Together these used 20 vCPU-minutes."]}}